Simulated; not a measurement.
{"formula": "MoSnSb", "space_group": "Fddd", "property": "Mössbauer parameters", "of": {"nucleus": "121Sb"}, "method": {"name": "r²SCAN", "program": "dft", "known_error": "In our tests its isomer shifts missed 16 measured ones by 0.5 mm/s on average, and its quadrupole couplings missed 83 measured ones of various elements, three of them Sb's, by 10% in the median."}, "notes": ["The parameters are for atoms at rest. Velocities are for the γ ray of 37.13 keV. The coupling is eQVzz, for the ground level's tabulated quadrupole moment Q of −543 mb (Stone, IAEA, INDC(NDS)-0833, 2021).", "The isomer shift is against InSb, from the density at the nucleus by a straight line that is fitted to the measured shifts of 16 sites. In our tests that line put InSb itself at +0.47 mm/s, and not at zero. How well it ranks similar crystals hasn't been tested.", "Spin–orbit coupling is left out, which can move the gradients at and beside Sn and Sb. In our tests it moved some heavy elements' by next to nothing, and Bi's in Bi₂Se₃ by over half."], "structure": {"origin_choice": 2, "cell": {"a": 5.708, "b": 9.801, "c": 18.157}, "sites": [["Mo", "16g", 0.125, 0.125, 0.2554], ["Sn", "16g", 0.125, 0.125, 0.5455], ["Sb", "16f", 0.125, 0.2819, 0.125]], "relaxed_in": "r²SCAN", "starting_structure": "a calculated one from the Alexandria database"}, "values": {"sites": {"Sb": {"isomer_shift_mm_per_s": 0.24, "quadrupole_coupling_mm_per_s": 8.0, "Vzz_1e21_V_per_m2": -18.2, "asymmetry": 0.06, "Vzz_axis": "at 22° to its shortest bond (to Mo)"}}}, "ground_state": {"method": "r²SCAN", "program": "dft", "energy_above_hull_meV_per_atom": 127, "magnetic_order": "none"}, "notes_on_the_results": {"notes": ["By Löwdin's projections, Sb's valence shell holds 1.57 s and 3.23 p electrons, of which the p orbital along the axis of Vzz holds 1.15 electrons, and the two across it 1.04 each on average. These counts move charge from anions to cations, so they compare only between sites with like neighbours, and to about 0.03 electron. In our tests an imbalance of under 0.2 electron followed the gradient poorly. In a few test crystals an s electron was worth about −19 mm/s of shift, and a p electron +1."]}, "run_times": {"this_property": ["r²SCAN single point with electric field gradients, 2 runs (12 atoms): 10 s (375 k-points) and 34 s (768 k-points) on 16 vCPUs (Intel Xeon).", "r²SCAN single point (12 atoms, 375 k-points): 27 s on 16 vCPUs (Intel Xeon).", "Together these used 19 vCPU-minutes."]}}